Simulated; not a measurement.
{"series": "Ions by the loss of NH2 from Mg(NH2)X, in the gas", "what_changes": "the ligand X", "about": "These values are gathered from the members' own records, and the series may have further members that aren't given here. A pair of members is compared in the methods that have both. The methods disagree on it if two put it in opposite orders, each by more than any stated margin, and it's otherwise too close to tell if one is within that margin. Signs are counted likewise. A percentage is null where the mean size is within the margin. Agreement between methods doesn't show that they're right.", "quantities": [{"quantity": "the threshold at 0 K of dissociative attachment, with the electron on what is lost, in eV", "methods_and_checks": ["A threshold is the least energy that an electron has to bring for the parts at rest, with no barrier or resonance calculated, and a negative one means that the step gives out energy. Single points in PySCF, in a triple-zeta basis with diffuse functions (quadruple zeta for CCSD(T)), on ωB97X-D3(BJ) structures, with a shared spin–orbit shift and, unless the value is vertical, zero-point energy. A member may never have been made. Each ion has the lowest form that any start reached. Other isomers weren't searched for, and may lie lower. Thresholds of attachment aren't checked against measurements."], "members": [{"member": "e⁻ + Mg(EtCp)(NH2) → Mg(EtCp) + NH2⁻ (X = EtCp, ethylcyclopentadienyl)", "ωB97M-V": 3.01, "PBE0-D3(BJ)": 2.85, "r²SCAN-D4": 2.82, "B2GP-PLYP-D3(BJ)": 2.9, "CCSD(T)": 2.88}, {"member": "e⁻ + MgH(NH2) → MgH + NH2⁻ (X = H)", "ωB97M-V": 3.01, "PBE0-D3(BJ)": 2.86, "r²SCAN-D4": 2.84, "B2GP-PLYP-D3(BJ)": 2.94, "CCSD(T)": 2.94}, {"member": "e⁻ + MgMe(NH2) → MgMe + NH2⁻ (X = Me)", "ωB97M-V": 3.0, "PBE0-D3(BJ)": 2.85, "r²SCAN-D4": 2.83, "B2GP-PLYP-D3(BJ)": 2.92, "CCSD(T)": 2.94}, {"member": "e⁻ + MgEt(NH2) → MgEt + NH2⁻ (X = Et)", "ωB97M-V": 2.95, "PBE0-D3(BJ)": 2.8, "r²SCAN-D4": 2.79, "B2GP-PLYP-D3(BJ)": 2.88, "CCSD(T)": 2.91}, {"member": "e⁻ + MgF(NH2) → MgF + NH2⁻ (X = F)", "ωB97M-V": 2.92, "PBE0-D3(BJ)": 2.79, "r²SCAN-D4": 2.76, "B2GP-PLYP-D3(BJ)": 2.83, "CCSD(T)": 2.85}, {"member": "e⁻ + MgCl(NH2) → MgCl + NH2⁻ (X = Cl)", "ωB97M-V": 2.94, "PBE0-D3(BJ)": 2.79, "r²SCAN-D4": 2.77, "B2GP-PLYP-D3(BJ)": 2.84, "CCSD(T)": 2.87}, {"member": "e⁻ + MgBr(NH2) → MgBr + NH2⁻ (X = Br)", "ωB97M-V": 2.92, "PBE0-D3(BJ)": 2.78, "r²SCAN-D4": 2.76, "B2GP-PLYP-D3(BJ)": 2.81, "CCSD(T)": 2.85}, {"member": "e⁻ + MgI(NH2) → MgI + NH2⁻ (X = I)", "ωB97M-V": 2.91, "PBE0-D3(BJ)": 2.77, "r²SCAN-D4": 2.75, "B2GP-PLYP-D3(BJ)": 2.8, "CCSD(T)": 2.84}, {"member": "e⁻ + Mg(NH2)2 → Mg(NH2) + NH2⁻ (X = NH2, amido)", "ωB97M-V": 3.01, "PBE0-D3(BJ)": 2.84, "r²SCAN-D4": 2.81, "B2GP-PLYP-D3(BJ)": 2.9, "CCSD(T)": 2.91}, {"member": "e⁻ + Mg(NH2)(NHtBu) → Mg(NHtBu) + NH2⁻ (X = NHtBu, tert-butylamido)", "ωB97M-V": 3.03, "PBE0-D3(BJ)": 2.85, "r²SCAN-D4": 2.83, "B2GP-PLYP-D3(BJ)": 2.91, "CCSD(T)": 2.92}, {"member": "e⁻ + Mg(NH2)(NEtMe) → Mg(NEtMe) + NH2⁻ (X = NEtMe, ethylmethylamido)", "ωB97M-V": 3.03, "PBE0-D3(BJ)": 2.86, "r²SCAN-D4": 2.82, "B2GP-PLYP-D3(BJ)": 2.91, "CCSD(T)": 2.93}, {"member": "e⁻ + Mg(NH2)(NEt2) → Mg(NEt2) + NH2⁻ (X = NEt2, diethylamido)", "ωB97M-V": 3.06, "PBE0-D3(BJ)": 2.89, "r²SCAN-D4": 2.85, "B2GP-PLYP-D3(BJ)": 2.95, "CCSD(T)": 2.95}, {"member": "e⁻ + Mg(NH2)(OiPr) → Mg(OiPr) + NH2⁻ (X = OiPr, isopropoxo)", "ωB97M-V": 2.95, "PBE0-D3(BJ)": 2.78, "r²SCAN-D4": 2.75, "B2GP-PLYP-D3(BJ)": 2.83, "CCSD(T)": 2.85}, {"member": "e⁻ + Mg(NH2)(OtBu) → Mg(OtBu) + NH2⁻ (X = OtBu, tert-butoxo)", "ωB97M-V": 2.97, "PBE0-D3(BJ)": 2.79, "r²SCAN-D4": 2.76, "B2GP-PLYP-D3(BJ)": 2.85, "CCSD(T)": 2.86}], "agreement": {"margin": 0.05, "all methods": {"on_each_member's_sign": {"agree": 14, "disagree": 0}, "on_each_pair's_order": {"agree": 27, "disagree": 0, "too_close_to_tell": 64}}, "PBE0-D3(BJ) against ωB97M-V": {"on_each_member's_sign": {"agree": 14, "disagree": 0}, "on_each_pair's_order": {"agree": 38, "disagree": 0, "too_close_to_tell": 53}, "mean_difference": -0.158, "mean_absolute_difference_as_percent_of_the_mean_size": 5.3, "mean_absolute_difference_in_changes_between_members_as_percent_of_their_mean_size": 32.4}, "r²SCAN-D4 against ωB97M-V": {"on_each_member's_sign": {"agree": 14, "disagree": 0}, "on_each_pair's_order": {"agree": 33, "disagree": 0, "too_close_to_tell": 58}, "mean_difference": -0.184, "mean_absolute_difference_as_percent_of_the_mean_size": 6.2, "mean_absolute_difference_in_changes_between_members_as_percent_of_their_mean_size": 42.5}, "B2GP-PLYP-D3(BJ) against ωB97M-V": {"on_each_member's_sign": {"agree": 14, "disagree": 0}, "on_each_pair's_order": {"agree": 39, "disagree": 0, "too_close_to_tell": 52}, "mean_difference": -0.103, "mean_absolute_difference_as_percent_of_the_mean_size": 3.5, "mean_absolute_difference_in_changes_between_members_as_percent_of_their_mean_size": 35.3}, "CCSD(T) against ωB97M-V": {"on_each_member's_sign": {"agree": 14, "disagree": 0}, "on_each_pair's_order": {"agree": 30, "disagree": 0, "too_close_to_tell": 61}, "mean_difference": -0.0864, "mean_absolute_difference_as_percent_of_the_mean_size": 2.9, "mean_absolute_difference_in_changes_between_members_as_percent_of_their_mean_size": 51.1}}}, {"quantity": "the threshold at 0 K of dissociative ionisation, in eV", "methods_and_checks": ["A threshold is the least energy that an electron has to bring for the parts at rest, with no barrier or resonance calculated, and a negative one means that the step gives out energy. Single points in PySCF, in a triple-zeta basis with diffuse functions (quadruple zeta for CCSD(T)), on ωB97X-D3(BJ) structures, with a shared spin–orbit shift and, unless the value is vertical, zero-point energy. A member may never have been made. Each ion has the lowest form that any start reached. Other isomers weren't searched for, and may lie lower. The check that follows covers only the members that are marked as within it. On 16 measured thresholds of dissociative ionisation (of halomethanes, three hydrides and three carbonyls), ωB97M-V is off by a mean of 0.25 eV (2.1%), which passes the limit of 3% that was set beforehand, as do its trends."], "members": [{"member": "e⁻ + Mg(EtCp)(NH2) → Mg(EtCp)⁺ + NH2 + 2 e⁻ (X = EtCp, ethylcyclopentadienyl)", "ωB97M-V": 9.96, "PBE0-D3(BJ)": 9.84, "r²SCAN-D4": 9.8, "B2GP-PLYP-D3(BJ)": 9.98, "CCSD(T)": 10.02}, {"member": "e⁻ + MgH(NH2) → MgH⁺ + NH2 + 2 e⁻ (X = H)", "ωB97M-V": 10.54, "PBE0-D3(BJ)": 10.48, "r²SCAN-D4": 10.47, "B2GP-PLYP-D3(BJ)": 10.55, "CCSD(T)": 10.58}, {"member": "e⁻ + MgMe(NH2) → MgMe⁺ + NH2 + 2 e⁻ (X = Me)", "ωB97M-V": 10.2, "PBE0-D3(BJ)": 10.09, "r²SCAN-D4": 10.09, "B2GP-PLYP-D3(BJ)": 10.16, "CCSD(T)": 10.24}, {"member": "e⁻ + MgEt(NH2) → MgEt⁺ + NH2 + 2 e⁻ (X = Et)", "ωB97M-V": 10.0, "PBE0-D3(BJ)": 9.85, "r²SCAN-D4": 9.86, "B2GP-PLYP-D3(BJ)": 9.92, "CCSD(T)": 10.03}, {"member": "e⁻ + MgF(NH2) → MgF⁺ + NH2 + 2 e⁻ (X = F)", "ωB97M-V": 11.36, "PBE0-D3(BJ)": 11.3, "r²SCAN-D4": 11.18, "B2GP-PLYP-D3(BJ)": 11.38, "CCSD(T)": 11.37}, {"member": "e⁻ + MgCl(NH2) → MgCl⁺ + NH2 + 2 e⁻ (X = Cl)", "ωB97M-V": 11.23, "PBE0-D3(BJ)": 11.16, "r²SCAN-D4": 11.09, "B2GP-PLYP-D3(BJ)": 11.24, "CCSD(T)": 11.29}, {"member": "e⁻ + MgBr(NH2) → MgBr⁺ + NH2 + 2 e⁻ (X = Br)", "ωB97M-V": 11.12, "PBE0-D3(BJ)": 11.03, "r²SCAN-D4": 10.99, "B2GP-PLYP-D3(BJ)": 11.1, "CCSD(T)": 11.18}, {"member": "e⁻ + MgI(NH2) → MgI⁺ + NH2 + 2 e⁻ (X = I)", "ωB97M-V": 10.94, "PBE0-D3(BJ)": 10.83, "r²SCAN-D4": 10.81, "B2GP-PLYP-D3(BJ)": 10.88, "CCSD(T)": 10.98}, {"member": "e⁻ + Mg(NH2)2 → Mg(NH2)⁺ + NH2 + 2 e⁻ (X = NH2, amido)", "ωB97M-V": 10.66, "PBE0-D3(BJ)": 10.59, "r²SCAN-D4": 10.53, "B2GP-PLYP-D3(BJ)": 10.67, "CCSD(T)": 10.71}, {"member": "e⁻ + Mg(NH2)(NHtBu) → Mg(NHtBu)⁺ (rearranged) + NH2 + 2 e⁻ (X = NHtBu, tert-butylamido)", "note": "Mg(NHtBu)⁺ has 1 new Mg–C contact at a bonding distance (2.32 Å). So this value isn't comparable with an intact ion's.", "ωB97M-V": 10.2, "PBE0-D3(BJ)": 10.07, "r²SCAN-D4": 10.01, "B2GP-PLYP-D3(BJ)": 10.19, "CCSD(T)": 10.23}, {"member": "e⁻ + Mg(NH2)(NEtMe) → Mg(NEtMe)⁺ (rearranged) + NH2 + 2 e⁻ (X = NEtMe, ethylmethylamido)", "note": "Mg(NEtMe)⁺ has 1 new Mg–C contact at a bonding distance (2.33 Å). So this value isn't comparable with an intact ion's.", "ωB97M-V": 10.22, "PBE0-D3(BJ)": 10.09, "r²SCAN-D4": 10.03, "B2GP-PLYP-D3(BJ)": 10.2, "CCSD(T)": 10.25}, {"member": "e⁻ + Mg(NH2)(NEt2) → Mg(NEt2)⁺ (rearranged) + NH2 + 2 e⁻ (X = NEt2, diethylamido)", "note": "Mg(NEt2)⁺ has 1 new Mg–C contact at a bonding distance (2.39 Å). So this value isn't comparable with an intact ion's.", "ωB97M-V": 10.18, "PBE0-D3(BJ)": 10.06, "r²SCAN-D4": 10.0, "B2GP-PLYP-D3(BJ)": 10.16, "CCSD(T)": 10.21}, {"member": "e⁻ + Mg(NH2)(OiPr) → Mg(OiPr)⁺ (rearranged) + NH2 + 2 e⁻ (X = OiPr, isopropoxo)", "note": "Mg(OiPr)⁺ has 1 new Mg–C contact at a bonding distance (2.31 Å). So this value isn't comparable with an intact ion's.", "ωB97M-V": 10.64, "PBE0-D3(BJ)": 10.5, "r²SCAN-D4": 10.42, "B2GP-PLYP-D3(BJ)": 10.65, "CCSD(T)": 10.69}, {"member": "e⁻ + Mg(NH2)(OtBu) → Mg(OtBu)⁺ (rearranged) + NH2 + 2 e⁻ (X = OtBu, tert-butoxo)", "note": "Mg(OtBu)⁺ has 1 new Mg–C contact at a bonding distance (2.29 Å). So this value isn't comparable with an intact ion's.", "ωB97M-V": 10.61, "PBE0-D3(BJ)": 10.46, "r²SCAN-D4": 10.38, "B2GP-PLYP-D3(BJ)": 10.62, "CCSD(T)": 10.66}], "agreement": {"margin": 0.05, "all methods": {"on_each_member's_sign": {"agree": 14, "disagree": 0}, "on_each_pair's_order": {"agree": 79, "disagree": 2, "too_close_to_tell": 10}}, "PBE0-D3(BJ) against ωB97M-V": {"on_each_member's_sign": {"agree": 14, "disagree": 0}, "on_each_pair's_order": {"agree": 79, "disagree": 0, "too_close_to_tell": 12}, "mean_difference": -0.108, "mean_absolute_difference_as_percent_of_the_mean_size": 1.0, "mean_absolute_difference_in_changes_between_members_as_percent_of_their_mean_size": 7.0}, "r²SCAN-D4 against ωB97M-V": {"on_each_member's_sign": {"agree": 14, "disagree": 0}, "on_each_pair's_order": {"agree": 79, "disagree": 1, "too_close_to_tell": 11}, "mean_difference": -0.157, "mean_absolute_difference_as_percent_of_the_mean_size": 1.5, "mean_absolute_difference_in_changes_between_members_as_percent_of_their_mean_size": 9.5}, "B2GP-PLYP-D3(BJ) against ωB97M-V": {"on_each_member's_sign": {"agree": 14, "disagree": 0}, "on_each_pair's_order": {"agree": 81, "disagree": 0, "too_close_to_tell": 10}, "mean_difference": -0.0114, "mean_absolute_difference_as_percent_of_the_mean_size": 0.2, "mean_absolute_difference_in_changes_between_members_as_percent_of_their_mean_size": 6.3}, "CCSD(T) against ωB97M-V": {"on_each_member's_sign": {"agree": 14, "disagree": 0}, "on_each_pair's_order": {"agree": 81, "disagree": 0, "too_close_to_tell": 10}, "mean_difference": 0.0414, "mean_absolute_difference_as_percent_of_the_mean_size": 0.4, "mean_absolute_difference_in_changes_between_members_as_percent_of_their_mean_size": 3.1}}}, {"quantity": "the threshold at 0 K of dissociative attachment, with the electron on what remains, in eV", "methods_and_checks": ["A threshold is the least energy that an electron has to bring for the parts at rest, with no barrier or resonance calculated, and a negative one means that the step gives out energy. Single points in PySCF, in a triple-zeta basis with diffuse functions (quadruple zeta for CCSD(T)), on ωB97X-D3(BJ) structures, with a shared spin–orbit shift and, unless the value is vertical, zero-point energy. A member may never have been made. Each ion has the lowest form that any start reached. Other isomers weren't searched for, and may lie lower. Thresholds of attachment aren't checked against measurements."], "members": [{"member": "e⁻ + Mg(EtCp)(NH2) → Mg(EtCp)⁻ + NH2 (X = EtCp, ethylcyclopentadienyl)", "ωB97M-V": 2.54, "PBE0-D3(BJ)": 2.43, "r²SCAN-D4": 2.48, "B2GP-PLYP-D3(BJ)": 2.56, "CCSD(T)": 2.51}, {"member": "e⁻ + MgH(NH2) → MgH⁻ + NH2 (X = H)", "ωB97M-V": 2.84, "PBE0-D3(BJ)": 2.62, "r²SCAN-D4": 2.66, "B2GP-PLYP-D3(BJ)": 2.88, "CCSD(T)": 2.79}, {"member": "e⁻ + MgMe(NH2) → MgMe⁻ + NH2 (X = Me)", "ωB97M-V": 2.8, "PBE0-D3(BJ)": 2.58, "r²SCAN-D4": 2.62, "B2GP-PLYP-D3(BJ)": 2.78, "CCSD(T)": 2.73}, {"member": "e⁻ + MgEt(NH2) → MgEt⁻ + NH2 (X = Et)", "ωB97M-V": 2.76, "PBE0-D3(BJ)": 2.55, "r²SCAN-D4": 2.58, "B2GP-PLYP-D3(BJ)": 2.75, "CCSD(T)": 2.69}, {"member": "e⁻ + MgF(NH2) → MgF⁻ + NH2 (X = F)", "ωB97M-V": 2.18, "PBE0-D3(BJ)": 2.01, "r²SCAN-D4": 2.07, "B2GP-PLYP-D3(BJ)": 2.21, "CCSD(T)": 2.19}, {"member": "e⁻ + MgCl(NH2) → MgCl⁻ + NH2 (X = Cl)", "ωB97M-V": 1.99, "PBE0-D3(BJ)": 1.83, "r²SCAN-D4": 1.92, "B2GP-PLYP-D3(BJ)": 2.0, "CCSD(T)": 2.0}, {"member": "e⁻ + MgBr(NH2) → MgBr⁻ + NH2 (X = Br)", "ωB97M-V": 1.89, "PBE0-D3(BJ)": 1.74, "r²SCAN-D4": 1.84, "B2GP-PLYP-D3(BJ)": 1.91, "CCSD(T)": 1.9}, {"member": "e⁻ + MgI(NH2) → MgI⁻ + NH2 (X = I)", "ωB97M-V": 1.76, "PBE0-D3(BJ)": 1.62, "r²SCAN-D4": 1.73, "B2GP-PLYP-D3(BJ)": 1.79, "CCSD(T)": 1.79}, {"member": "e⁻ + Mg(NH2)2 → Mg(NH2)⁻ + NH2 (X = NH2, amido)", "ωB97M-V": 2.6, "PBE0-D3(BJ)": 2.39, "r²SCAN-D4": 2.43, "B2GP-PLYP-D3(BJ)": 2.59, "CCSD(T)": 2.54}, {"member": "e⁻ + Mg(NH2)(NHtBu) → Mg(NHtBu)⁻ + NH2 (X = NHtBu, tert-butylamido)", "ωB97M-V": 2.55, "PBE0-D3(BJ)": 2.36, "r²SCAN-D4": 2.38, "B2GP-PLYP-D3(BJ)": 2.56, "CCSD(T)": 2.49}, {"member": "e⁻ + Mg(NH2)(NEtMe) → Mg(NEtMe)⁻ + NH2 (X = NEtMe, ethylmethylamido)", "ωB97M-V": 2.52, "PBE0-D3(BJ)": 2.33, "r²SCAN-D4": 2.36, "B2GP-PLYP-D3(BJ)": 2.53, "CCSD(T)": 2.48}, {"member": "e⁻ + Mg(NH2)(NEt2) → Mg(NEt2)⁻ + NH2 (X = NEt2, diethylamido)", "ωB97M-V": 2.61, "PBE0-D3(BJ)": 2.42, "r²SCAN-D4": 2.45, "B2GP-PLYP-D3(BJ)": 2.63, "CCSD(T)": 2.56}, {"member": "e⁻ + Mg(NH2)(OiPr) → Mg(OiPr)⁻ + NH2 (X = OiPr, isopropoxo)", "ωB97M-V": 2.32, "PBE0-D3(BJ)": 2.13, "r²SCAN-D4": 2.16, "B2GP-PLYP-D3(BJ)": 2.34, "CCSD(T)": 2.31}, {"member": "e⁻ + Mg(NH2)(OtBu) → Mg(OtBu)⁻ + NH2 (X = OtBu, tert-butoxo)", "ωB97M-V": 2.31, "PBE0-D3(BJ)": 2.12, "r²SCAN-D4": 2.15, "B2GP-PLYP-D3(BJ)": 2.34, "CCSD(T)": 2.29}], "agreement": {"margin": 0.05, "all methods": {"on_each_member's_sign": {"agree": 14, "disagree": 0}, "on_each_pair's_order": {"agree": 81, "disagree": 0, "too_close_to_tell": 10}}, "PBE0-D3(BJ) against ωB97M-V": {"on_each_member's_sign": {"agree": 14, "disagree": 0}, "on_each_pair's_order": {"agree": 81, "disagree": 0, "too_close_to_tell": 10}, "mean_difference": -0.181, "mean_absolute_difference_as_percent_of_the_mean_size": 7.5, "mean_absolute_difference_in_changes_between_members_as_percent_of_their_mean_size": 9.1}, "r²SCAN-D4 against ωB97M-V": {"on_each_member's_sign": {"agree": 14, "disagree": 0}, "on_each_pair's_order": {"agree": 81, "disagree": 0, "too_close_to_tell": 10}, "mean_difference": -0.131, "mean_absolute_difference_as_percent_of_the_mean_size": 5.5, "mean_absolute_difference_in_changes_between_members_as_percent_of_their_mean_size": 15.1}, "B2GP-PLYP-D3(BJ) against ωB97M-V": {"on_each_member's_sign": {"agree": 14, "disagree": 0}, "on_each_pair's_order": {"agree": 82, "disagree": 0, "too_close_to_tell": 9}, "mean_difference": 0.0143, "mean_absolute_difference_as_percent_of_the_mean_size": 0.8, "mean_absolute_difference_in_changes_between_members_as_percent_of_their_mean_size": 5.0}, "CCSD(T) against ωB97M-V": {"on_each_member's_sign": {"agree": 14, "disagree": 0}, "on_each_pair's_order": {"agree": 81, "disagree": 0, "too_close_to_tell": 10}, "mean_difference": -0.0286, "mean_absolute_difference_as_percent_of_the_mean_size": 1.5, "mean_absolute_difference_in_changes_between_members_as_percent_of_their_mean_size": 10.0}}}]}